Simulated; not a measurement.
{"material": "amorphous C₃₉H₃₄Si₂₇ at 1.795 g/cm³", "family": "covalent amorphous films", "design": {"base": "Si", "second": "C", "second_percent": 39, "third": "H", "third_percent": 34, "fourth": null, "fourth_percent": 0, "packing": 77}, "nominal_atomic_percent": {"C": 39.0, "H": 34.0, "Si": 27.0}, "method": "One cell of this glass, which learned potentials quenched from the melt and DFT then relaxed. One cell's values scatter about the glass's. Springs hindered gas molecules from forming while it was hot, and where there is Si they also hinder any O from bonding to C or H. The density is an input. So fast a quench leaves far more dangling bonds than a real film has, and the composition may really crystallise or unmix. VASP then calculated the cells in r²SCAN+rVV10 at one k-point, without spin. A cell counts as relaxed if no force is over 0.15 eV/Å. A learned potential proposes how the ions follow a strain or a field, and directions in which it slides are pinned. That can leave one cell's modulus a fifth too high. The moduli are Voigt's averages, an upper bound. Neighbours are counted within 0.4 Å of the sum of their covalent radii but not across four-membered rings, and their means are over the atoms other than hydrogen. The mean bond length averages each kind of bond's median, and leaves out bonds to hydrogen. The formation energy is from the elements' crystals and molecules, whose runs had their own cutoff and k-meshes, with no correction. The electrons' responses are plain r²SCAN's. The spectrum is of independent electrons on a finer mesh, with the empty bands raised by HSE06's shift. The index is at 633 nm, from ε∞ in a finite field, with that spectrum's dispersion. A defect's absorption can pull a cell's index below √ε∞.", "check_against_measurements": {"summary": "Against measurements on deposited films, at their measured densities, this method's mean error, and its root-mean-square error in a change, were: Young's modulus 15% high and 31% (9 cases, and 4 with no value); index 31% high and 76% (10 cases, and 7 with no value); dielectric constant κ 4% low and 23% (13 cases, and 1 with no value). Over amorphous materials of all sorts, they were 1% high and 2% for 50 bond lengths, and 1% high and 13% for 53 coordination numbers. The index did no better than predicting no change. No formation energy or thermal conductivity was compared.", "properties": {"Young's modulus": {"bar": "missed, with an error in a change of 31%, against a bar of 22% and 143% for predicting no change", "least_change_taken_as_resolved": "37%"}, "dielectric constant κ": {"bar": "missed, with an error in a change of 23%, against a bar of 15% and 40% for predicting no change", "least_change_taken_as_resolved": "27%"}, "mean bond length": {"bar": "missed, with an error in a change of 2.7% among films, against a bar of 2% and 22% for predicting no change", "least_change_taken_as_resolved": "4%"}, "mean coordination number": {"bar": "missed, with an error in a change of 13% (15% among films), against a bar of 10% and 69% for predicting no change", "least_change_taken_as_resolved": "17%"}}, "failed": {"refractive index": "an error in a change of 76%, against a bar of 3.5% and 18% for predicting no change"}}, "atoms_in_the_cell": {"C": 50, "H": 44, "Si": 35}, "density_g_per_cm3": 1.795, "youngs_modulus_gpa": 88.282, "mean_coordination": 3.835, "mean_bond_length_angstrom": 1.885, "formation_energy_ev_per_atom": 0.063, "pressure_gpa": -4.065, "static_dielectric_constant": 6.365, "refractive_index": 2.083, "bulk_modulus_gpa": 49.308, "shear_modulus_gpa": 36.735, "electronic_dielectric_constant": 4.783, "hse06_gap_between_levels_at_gamma_ev": 0.658, "failures": [], "structure_from_the_learned_potential": {"cubic_cell_side_angstrom": 11.462, "positions_angstrom": {"C": [[4.517, 6.026, 2.42], [7.975, 7.368, 2.713], [9.225, 3.154, 5.895], [0.932, 3.644, 0.554], [11.082, 3.704, 9.39], [1.704, 6.998, 10.843], [3.665, 1.738, 6.866], [8.743, 3.299, 4.441], [4.426, 1.867, 0.878], [5.499, 10.802, 7.649], [1.274, 0.828, 2.092], [0.889, 3.211, 6.069], [1.6, 9.888, 0.371], [7.115, 9.72, 5.052], [9.601, 11.364, 5.174], [8.736, 1.606, 10.154], [0.915, 0.825, 7.805], [2.643, 10.12, 6.665], [3.088, 6.884, 4.29], [9.545, 10.098, 10.876], [7.081, 6.812, 11.434], [6.375, 11.124, 10.582], [8.285, 4.497, 8.782], [8.112, 11.089, 7.901], [6.688, 1.212, 5.594], [10.853, 1.209, 7.712], [1.998, 6.774, 5.304], [7.829, 1.033, 3.076], [7.687, 5.786, 2.648], [6.064, 2.383, 8.588], [4.047, 8.898, 9.921], [3.551, 0.358, 9.243], [3.337, 5.983, 3.339], [10.662, 5.123, 3.042], [8.694, 5.915, 5.674], [7.241, 3.528, 0.188], [0.429, 9.888, 3.894], [7.268, 1.057, 1.632], [10.946, 9.764, 6.935], [4.33, 0.374, 1.368], [1.955, 5.836, 9.856], [10.061, 2.422, 1.546], [2.424, 2.879, 9.133], [10.565, 1.013, 4.54], [9.646, 5.279, 0.203], [8.945, 9.257, 0.164], [0.887, 9.552, 9.238], [6.404, 9.45, 1.832], [5.872, 3.352, 3.137], [0.28, 0.951, 10.628]], "H": [[1.323, 5.954, 5.07], [4.173, 2.201, 6.024], [7.562, 5.325, 8.86], [1.774, 3.889, 1.212], [7.857, 6.616, 5.711], [4.337, 0.43, 2.472], [4.311, 5.514, 1.475], [0.631, 7.069, 11.065], [9.751, 8.481, 4.786], [0.14, 9.38, 2.964], [0.707, 4.254, 6.325], [4.771, 7.062, 2.183], [3.611, 2.472, 1.282], [8.987, 7.513, 3.111], [11.381, 4.649, 3.721], [4.315, 1.902, 11.256], [4.58, 8.44, 10.765], [10.241, 6.302, 9.248], [1.236, 9.299, 1.225], [2.402, 6.601, 6.307], [4.85, 3.083, 3.438], [7.362, 6.944, 10.387], [6.144, 0.741, 10.45], [5.707, 0.837, 5.258], [2.179, 6.772, 0.344], [3.032, 5.723, 9.694], [5.429, 8.944, 1.697], [4.198, 8.19, 9.095], [11.012, 6.151, 2.898], [2.487, 10.291, 5.598], [10.01, 6.311, 0.343], [1.402, 7.686, 5.372], [5.892, 5.631, 4.689], [9.58, 6.507, 5.955], [5.988, 6.757, 0.002], [1.356, 3.192, 5.08], [3.058, 9.122, 6.796], [1.545, 6.101, 8.87], [6.068, 3.181, 7.829], [6.993, 8.421, 7.512], [1.396, 9.472, 4.175], [2.688, 5.111, 3.266], [3.765, 7.735, 4.388], [11.216, 3.873, 8.311]], "Si": [[0.122, 10.538, 10.675], [8.942, 5.067, 3.907], [2.485, 11.291, 1.209], [9.829, 5.002, 9.802], [11.204, 8.397, 8.178], [9.77, 11.258, 7.084], [10.742, 2.212, 6.092], [7.671, 8.256, 1.031], [8.508, 2.044, 0.532], [6.154, 11.124, 1.011], [6.91, 9.788, 6.938], [0.413, 0.233, 3.497], [1.318, 4.049, 10.167], [1.082, 10.465, 7.594], [7.858, 5.261, 0.756], [4.908, 10.549, 9.479], [3.807, 11.401, 7.323], [6.65, 0.861, 7.45], [0.329, 1.86, 0.859], [7.004, 8.84, 3.548], [7.463, 3.017, 9.742], [8.688, 4.469, 6.9], [10.508, 9.688, 5.153], [10.492, 1.888, 9.464], [1.818, 1.099, 9.485], [6.01, 5.219, 3.265], [2.185, 8.79, 10.378], [4.144, 2.096, 8.692], [10.707, 4.228, 1.339], [9.469, 1.971, 3.287], [8.165, 11.275, 9.815], [6.105, 2.588, 1.407], [7.793, 11.398, 4.615], [7.115, 2.419, 4.218], [1.959, 2.317, 7.294]]}}, "structure_relaxed_by_dft": {"cubic_cell_side_angstrom": 11.462, "positions_angstrom": {"C": [[4.479, 6.036, 2.461], [7.931, 7.331, 2.705], [9.221, 3.17, 5.916], [0.935, 3.67, 0.559], [11.103, 3.72, 9.399], [1.715, 7.003, 10.834], [3.687, 1.752, 6.85], [8.747, 3.299, 4.449], [4.417, 1.853, 0.852], [5.511, 10.805, 7.643], [1.28, 0.839, 2.091], [0.902, 3.234, 6.061], [1.61, 9.864, 0.375], [7.114, 9.731, 5.052], [9.603, 11.371, 5.172], [8.757, 1.621, 10.144], [0.934, 0.842, 7.794], [2.639, 10.146, 6.633], [3.013, 6.865, 4.32], [9.588, 10.099, 10.874], [7.048, 6.801, 11.439], [6.41, 11.108, 10.571], [8.303, 4.515, 8.799], [8.123, 11.091, 7.905], [6.7, 1.221, 5.609], [10.867, 1.212, 7.728], [1.91, 6.74, 5.32], [7.83, 1.03, 3.064], [7.66, 5.758, 2.645], [6.088, 2.396, 8.585], [4.06, 8.911, 9.902], [3.578, 0.373, 9.234], [3.288, 5.97, 3.366], [10.657, 5.142, 3.049], [8.621, 5.933, 5.652], [7.247, 3.523, 0.18], [0.431, 9.878, 3.894], [7.276, 1.053, 1.614], [10.945, 9.761, 6.933], [4.341, 0.362, 1.358], [1.998, 5.835, 9.863], [10.063, 2.432, 1.546], [2.454, 2.897, 9.12], [10.589, 1.015, 4.558], [9.636, 5.274, 0.216], [9.065, 9.183, 0.217], [0.912, 9.552, 9.213], [6.461, 9.472, 1.841], [5.867, 3.328, 3.121], [0.311, 0.965, 10.619]], "H": [[1.237, 5.921, 5.063], [4.188, 2.209, 5.997], [7.571, 5.337, 8.899], [1.781, 3.907, 1.219], [7.727, 6.567, 5.622], [4.379, 0.415, 2.47], [4.276, 5.578, 1.483], [0.634, 7.075, 11.039], [9.753, 8.465, 4.778], [0.1, 9.382, 2.967], [0.706, 4.279, 6.316], [4.747, 7.084, 2.273], [3.605, 2.469, 1.264], [8.957, 7.496, 3.081], [11.373, 4.672, 3.74], [4.293, 1.872, 11.226], [4.597, 8.428, 10.735], [10.284, 6.326, 9.295], [1.178, 9.235, 1.175], [2.308, 6.55, 6.326], [4.843, 3.039, 3.413], [7.278, 6.922, 10.375], [6.196, 0.728, 10.424], [5.714, 0.845, 5.274], [2.174, 6.79, 0.351], [3.085, 5.715, 9.74], [5.498, 8.929, 1.746], [4.201, 8.217, 9.057], [11.012, 6.172, 2.889], [2.48, 10.367, 5.572], [9.991, 6.311, 0.369], [1.312, 7.654, 5.398], [5.861, 5.592, 4.712], [9.441, 6.604, 5.948], [5.955, 6.759, 0.073], [1.387, 3.213, 5.076], [3.06, 9.141, 6.726], [1.624, 6.084, 8.854], [6.094, 3.198, 7.822], [7.03, 8.415, 7.539], [1.385, 9.425, 4.167], [2.65, 5.087, 3.28], [3.669, 7.735, 4.421], [11.225, 3.9, 8.318]], "Si": [[0.087, 10.526, 10.686], [8.931, 5.073, 3.91], [2.489, 11.231, 1.243], [9.844, 5.016, 9.82], [11.2, 8.408, 8.201], [9.781, 11.261, 7.093], [10.751, 2.214, 6.097], [7.71, 8.269, 0.983], [8.521, 2.043, 0.518], [6.17, 11.114, 0.989], [6.947, 9.788, 6.957], [0.457, 0.236, 3.518], [1.337, 4.054, 10.166], [1.077, 10.479, 7.583], [7.839, 5.255, 0.746], [4.937, 10.559, 9.47], [3.817, 11.409, 7.312], [6.67, 0.864, 7.467], [0.333, 1.871, 0.859], [7.032, 8.839, 3.539], [7.488, 3.022, 9.741], [8.686, 4.502, 6.914], [10.505, 9.684, 5.15], [10.511, 1.898, 9.469], [1.837, 1.107, 9.485], [5.984, 5.196, 3.274], [2.198, 8.801, 10.372], [4.17, 2.113, 8.682], [10.708, 4.24, 1.349], [9.48, 1.961, 3.29], [8.24, 11.226, 9.847], [6.107, 2.577, 1.381], [7.783, 11.408, 4.619], [7.111, 2.408, 4.215], [1.975, 2.33, 7.283]]}}, "run_times": ["melt and quenches on learned NEPs in LAMMPS, and an anneal on PET-MAD-S 1.6, 6 runs (129 to 130 atoms): 3,461 to 10,067 s each on 4 vCPUs (AMD EPYC, Intel Xeon).", "r²SCAN+rVV10 relaxation in VASP, 6 runs (129 to 130 atoms): 638 to 1,032 s each on 16 vCPUs (AMD EPYC, Intel Xeon).", "r²SCAN response to a field in VASP, 3 runs (129 to 130 atoms): 870 to 2,394 s each on 16 vCPUs (AMD EPYC, Intel Xeon).", "r²SCAN response to a field in VASP (again, by damped steps, as the Born charges had missed their sum rule), 3 runs (129 to 130 atoms): 2,387 to 9,871 s each on 16 vCPUs (AMD EPYC).", "r²SCAN+rVV10 force constants in VASP, 3 runs (129 to 130 atoms): 828 to 962 s each on 16 vCPUs (AMD EPYC).", "r²SCAN+rVV10 elastic constants in VASP, 6 runs (129 to 130 atoms): 1,174 to 1,395 s each on 16 vCPUs (AMD EPYC).", "HSE06 levels in VASP, 4 runs (129 to 130 atoms): 115 to 771 s each on 16 vCPUs (AMD EPYC, Intel Xeon).", "r²SCAN optical spectrum in VASP, 4 runs (129 to 130 atoms): 459 to 1,254 s each on 16 vCPUs (AMD EPYC).", "r²SCAN response to a field in VASP, with no result: 132 s on 16 vCPUs (AMD EPYC)."]}